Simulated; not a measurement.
{"formula": "Cu2HgSiSeS3", "space_group": "Cm", "property": "effective masses", "method": {"name": "r²SCAN without spin–orbit coupling or phonons, as the bare bands' conductivity masses, averaged over each edge's carriers at 300 K", "program": "The DFT code and BoltzTraP2 26.3.1"}, "notes": ["A carrier's mass is the harmonic mean over directions.", "The distance to the next band is the least at one k-point, among the states within 0.1 eV of the edge.", "The remaining notes are on the crystal's structure and ground state.", "r²SCAN puts Cu's and Ag's filled d levels too high, so such a compound's gap is typically 0.6 to 1.1 eV too narrow, and can close."], "caution": "Some of these results are doubtful; see the notes after them.", "structure": {"cell": {"a": 7.843, "b": 7.824, "c": 6.486, "beta": 126.52}, "sites": [["Cu", "4b", 0, 0.2351, 0], ["Hg", "2a", 0.4928, 0, 0.4884], ["Si", "2a", 0.9786, 0, 0.477], ["Se", "2a", 0.3418, 0, 0.7571], ["S", "2a", 0.8974, 0, 0.7409], ["S", "4b", 0.358, 0.2831, 0.2236]], "relaxed_in": "r²SCAN", "starting_structure": "a calculated one from the Open Quantum Materials Database"}, "values": {"electron_mass_mₑ": 0.18, "electron_masses_by_direction_mₑ": {"at 9° from a": 0.15, "along b": 0.18, "at 9° from the normal to the ab plane": 0.22}, "electron_density_of_states_mass_mₑ": 0.17, "effective_density_of_conduction_states_at_300_K_per_cm3": 1.7e+18, "conduction_bottom_at": "Γ", "distance_to_the_next_conduction_band_eV": 1.57, "hole_mass_mₑ": 0.9, "hole_masses_by_direction_mₑ": {"normal to the bc plane": 0.48, "along b": 1.4, "along c": 1.9}, "hole_density_of_states_mass_mₑ": 1.8, "effective_density_of_valence_states_at_300_K_per_cm3": 5.9e+19, "valence_top_at": "Γ", "distance_to_the_next_valence_band_eV": 0.0}, "ground_state": {"method": "r²SCAN", "program": "dft", "energy_above_hull_meV_per_atom": 30, "magnetic_order": "none"}, "notes_on_the_results": {"notes": ["The gap of these bands, 0.59 eV, is well under HSE06's with spin–orbit coupling, 1.39, so a light band's mass is probably too light."], "on_the_method": {"known_error": "These bands' gap is far from HSE06's, which our tests don't cover, and a light band's mass can then be off by a factor of two or more."}}, "run_times": {"this_property": ["r²SCAN single point with band energies, 2 runs (8 atoms, 128 k-points): 9 s (bands at 1 k-point) and 18 s (bands at 95 k-points) on 4 vCPUs (AMD EPYC).", "r²SCAN single point with band energies, 4 runs (8 atoms, 128 k-points): from 20 s (bands at 261 k-points) to 33 s (bands at 320 k-points) on 16 vCPUs, summing to 1.7 min.", "BoltzTraP2, band interpolation and Boltzmann transport (8 atoms, 4 bands, 607 irreducible k-points): 6 s on 4 vCPUs (Intel Xeon).", "Together these used 30 vCPU-minutes."]}}